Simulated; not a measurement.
{"formula": "Cd5ZnO6", "space_group": "C2/m", "property": "Seebeck coefficient against doping and temperature", "of": {"carriers": "holes"}, "method": {"name": "Boltzmann equation at a constant relaxation time, on r²SCAN's bands with spin–orbit coupling", "program": "The DFT code and BoltzTraP2 26.3.1", "known_error": "In our tests on 18 doped crystals with gaps under 1 eV in r²SCAN, it missed 76 measured coefficients by 24 μV/K in the median, and nine in ten by under 100."}, "notes": ["BoltzTraP2 interpolated the bands from 628 k-points that symmetry leaves distinct, and misses further points near the edges by about 3 meV.", "The undoped values hang on the gap, and the coefficient above all on the assumption that electrons and holes have the same relaxation time.", "Each mass is that of one parabolic band with as many holes and the same conductivity or Seebeck coefficient. Those are of the holes alone, and count the undoped crystal's own among them.", "The values without an axis are for grains of all orientations side by side. In so low a symmetry the axes are the conductivity's principal ones, which are found anew at each doping and temperature.", "While one sign of carrier conducts, the coefficient depends on how the relaxation time changes with energy, and not on its length. The second set of values has scattering in proportion to the density of states, which in doped crystals missed measurements by more, nearly always falling short, and sometimes had the wrong sign.", "Doping only moves the Fermi level in the static crystal's bands, which is crude at 10²¹ per cm³. Phonon drag and polarons are left out, and whether the crystal can be so doped or so heated isn't calculated.", "The remaining notes are on the crystal's structure and ground state.", "The gap of an oxide of Zn, Cd, In or tetravalent Sn in r²SCAN is often half the real one."], "caution": "Some of these results are doubtful; see the notes after them.", "structure": {"cell": {"a": 5.679, "b": 9.861, "c": 5.672, "beta": 109.41}, "sites": [["Cd", "2a", 0, 0, 0], ["Cd", "4g", 0, 0.334, 0], ["Cd", "4h", 0, 0.1668, 0.5], ["Zn", "2d", 0, 0.5, 0.5], ["O", "4i", 0.2675, 0, 0.7306], ["O", "8j", 0.2413, 0.3411, 0.7446]], "relaxed_in": "r²SCAN", "starting_structure": "a calculated one from the Alexandria database"}, "values": {"net_doping_per_cm3": [1e+18, 1e+19, 1e+20, 1e+21], "seebeck_coefficient_microvolt_per_K": {"300 K": [116, 529, 354, 172], "600 K": [-74, 8, 370, 237], "900 K": [-58, -40, 177, 265]}, "seebeck_coefficient_with_scattering_by_density_of_states_microvolt_per_K": {"300 K": [-335, -349, 216, 121], "600 K": [-131, -158, -259, 54], "900 K": [-95, -102, -154, -182]}, "seebeck_coefficient_by_axis_microvolt_per_K": {"best conducting": {"300 K": [204, 523, 343, 164], "600 K": [-47, 54, 382, 236], "900 K": [-35, -11, 221, 267]}, "second": {"300 K": [107, 541, 367, 181], "600 K": [-72, 13, 376, 239], "900 K": [-56, -37, 181, 264]}, "third": {"300 K": [3, 524, 359, 173], "600 K": [-107, -52, 341, 235], "900 K": [-85, -74, 108, 264]}}, "conductivity_over_relaxation_time_1e18_per_ohm_m_s": {"300 K": [0.065, 0.24, 2.4, 23], "600 K": [1.5, 1.2, 2.3, 20], "900 K": [4.2, 4.0, 3.6, 19]}, "conductivity_over_relaxation_time_by_axis_1e18_per_ohm_m_s": {"best conducting": {"300 K": [0.077, 0.34, 3.3, 30], "600 K": [1.5, 1.3, 3.0, 27], "900 K": [4.4, 4.1, 4.3, 25]}, "second": {"300 K": [0.063, 0.23, 2.3, 23], "600 K": [1.5, 1.2, 2.4, 21], "900 K": [4.2, 4.0, 3.7, 20]}, "third": {"300 K": [0.055, 0.16, 1.6, 15], "600 K": [1.4, 1.1, 1.6, 13], "900 K": [4.1, 3.8, 2.9, 13]}}, "undoped_seebeck_coefficient_microvolt_per_K": {"300 K": -179, "600 K": -81, "900 K": -60}, "undoped_seebeck_coefficient_with_scattering_by_density_of_states_microvolt_per_K": {"300 K": -265, "600 K": -128, "900 K": -94}, "undoped_seebeck_coefficient_by_axis_microvolt_per_K": {"best conducting": {"300 K": -134, "600 K": -56, "900 K": -38}, "second": {"300 K": -183, "600 K": -79, "900 K": -58}, "third": {"300 K": -222, "600 K": -111, "900 K": -86}}, "undoped_conductivity_over_relaxation_time_1e18_per_ohm_m_s": {"300 K": 0.096, "600 K": 1.5, "900 K": 4.3}, "undoped_conductivity_over_relaxation_time_by_axis_1e18_per_ohm_m_s": {"best conducting": {"300 K": 0.1, "600 K": 1.6, "900 K": 4.4}, "second": {"300 K": 0.095, "600 K": 1.5, "900 K": 4.3}, "third": {"300 K": 0.092, "600 K": 1.4, "900 K": 4.1}}, "undoped_carriers_of_each_sign_per_cm3": {"300 K": 4.7e+17, "600 K": 8.2e+18, "900 K": 2.6e+19}, "fermi_level_below_the_valence_band_top_eV": {"300 K": [-0.14, -0.09, -0.03, 0.05], "600 K": [-0.25, -0.22, -0.13, 0.0], "900 K": [-0.35, -0.33, -0.24, -0.06]}, "conductivity_mass_in_electron_masses": {"300 K": [1.2, 1.2, 1.2, 1.2], "600 K": [1.3, 1.3, 1.3, 1.4], "900 K": [1.5, 1.5, 1.5, 1.5]}, "seebeck_mass_in_electron_masses": {"300 K": [7.2, 7.2, 7.3, 7.5], "600 K": [6.7, 6.7, 6.7, 6.6], "900 K": [6.0, 6.0, 6.0, 5.9]}, "highest_power_factor_over_relaxation_time_1e10_W_per_m_K2_s": {"300 K": 67, "600 K": 110, "900 K": 130}, "doping_at_that_power_factor_per_cm3": {"300 K": 1e+21, "600 K": 1e+21, "900 K": 1e+21}, "seebeck_coefficient_at_that_power_factor_microvolt_per_K": {"300 K": 172, "600 K": 237, "900 K": 265}, "gap_of_these_bands_eV": 0.19}, "ground_state": {"method": "r²SCAN", "program": "dft", "energy_above_hull_meV_per_atom": 43, "magnetic_order": "none"}, "notes_on_the_results": {"notes": ["The undoped crystal's own electrons and holes change the coefficient by 10 μV/K or more up to 10¹⁹ per cm³ at 300 K, up to 10²⁰ at 600 K and up to 10²⁰ at 900 K, and the second set's often at heavier doping and lower temperature too. Those values, of which some even have their sign reversed, hang on the gap, and on giving electrons and holes the same relaxation time. r²SCAN usually makes a gap too narrow. HSE06 gives these bands a gap of 1.02 eV.", "The bands have a gap of 0.19 eV, against a gap of 0.20 eV without spin–orbit coupling.", "Within 0.3 eV of their top, the valence bands have maxima at the zone-boundary point k = (0.5, 0.5, −0.5) (2 valleys), at a point near k = (0.43, 0, −0.63) (2 valleys, 0.01 eV lower), at the zone-boundary point k = (0, 1, 0) (one valley, 0.01 eV lower), at Γ (one valley, 0.02 eV lower) and further off at other points. Here k is in the reciprocal axes of the conventional cell. Valleys with a barrier of under 15 meV between them count as one.", "The highest power factor is sought among the dopings of 10¹⁷ to 10²¹ per cm³ that give the coefficient the carriers' own sign, and leave the Fermi level within 0.5 eV of the gap. At 300, 600 and 900 K it is still rising at one of those limits."]}, "run_times": {"this_property": ["r²SCAN+SOC single point with band energies, 4 runs (12 atoms, 5×5×5 k-mesh): from 22 s (bands at 88 k-points) to 44 s (bands at 271 k-points) on 16 vCPUs (AMD EPYC), summing to 2.1 min.", "BoltzTraP2, band interpolation and Boltzmann transport (12 atoms, 8 bands, 628 irreducible k-points): 11 s on 4 vCPUs (AMD EPYC).", "BoltzTraP2, band interpolation and search for valleys (12 atoms, 8 bands, 628 irreducible k-points): 7 s on 4 vCPUs (AMD EPYC).", "Together these used 36 vCPU-minutes."]}}